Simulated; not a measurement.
{"fragment": "Mo((CH3)3CN)2(N(CH3)2)2", "formula": "MoC12H30N4", "covered_by": "O*, 16 in the cell, or 9.1 a nm²", "face": "Mo(110)", "about": "Part of a network of reactions for the thermal atomic layer deposition of Mo on itself. The slab was cut from the crystal at rev-vdW-DF2's lattice (a = 3.149 Å), and is 6.7 Å thick, with its lowest 50% of atoms held. In rev-vdW-DF2's tests of this slab with Cl, CO and an adatom, a finer k-mesh than the energies' moved an energy of adsorption by up to 0.03 eV (1.5%), a wider cell (where the site was the same) by 0.02 eV (0.8%), and more held layers by 0.02 eV (0.9%), where the percentages are of those energies' mean size. ", "method": "Plane-wave PAW DFT in our DFT code. rev-vdW-DF2 made the structures and vibrations, from starts that learned potentials proposed, and r²SCAN+rVV10, optB88-vdW and RPBE are single points on those structures. optB88-vdW is close kin to rev-vdW-DF2, so their agreement shows little. RPBE has no dispersion, so it binds large fragments too weakly, to the slab and to each other. A star marks what is adsorbed. Energies are electronic, with no zero-point energy unless they say so. PET-MAD ran with D3 dispersion. The slab is Mo100, with its lowest 50 atoms held, in a cell of 1.75 nm² by 30 Å, with a dipole correction. Its k-mesh is 2×2 shifted for structures and 3×3 for energies, which are extrapolated from a Gaussian smearing of 0.2 eV. Each energy had a search for lower electronic states. rev-vdW-DF2's also tested for a magnet, and the other methods have spin only where it found one. In a bond or a structure the slab's atoms are marked (s) and the layer's (l), and z is from the slab's highest atom under the layer alone. Atoms count as bonded within 1.22 times the sum of their covalent radii plus 0.1 Å, and hollows of different stacking aren't told apart. Wavenumbers are with the slab held still, so by the reduced mass the stretch of a bond to one of its atoms is too low, by up to about half where that atom is much the lighter. The layer is held still too, so the stretch of a heavy atom's bond to one of its light atoms can be several times too low. The layer's copies are spectators, and whatever the equation names is added to them. Every structure has that same count, which stay whole on the slab but are arranged anew, and its energy is taken against the layer alone, as its own search arranged it, which needn't be the lowest way. What is added can squeeze the spectators into the rest of a small cell, which can cost more than on a wide face at this coverage. Only a metal atom that is added, bare or in a complex, may bond to spectators, and not if one of its ligands is their like. Any other bond to one counts as another species, and so as another step. Whether such a layer would form, or last at a process's temperature, isn't tested here.", "the_layer_alone_in_rev-vdW-DF2": {"copies_by_their_bonds": {"O to 3 Mo": 15, "O to 4 Mo": 1}}, "known_errors": ["Against 9 binding energies of H, O and small molecules on Ru, Rh and Ir, derived from measurements, the mean absolute error was 0.33 eV (29% of the mean size) in rev-vdW-DF2, 0.49 (43%) in r²SCAN+rVV10, 0.33 (29%) in optB88-vdW and 0.29 (25%) in RPBE. In rev-vdW-DF2, all of them were too strong. RPBE's error is mostly that of NH₃ and two alkanes, which it binds too weakly or not at all. In rev-vdW-DF2, 7 differences between them of over 0.2 eV (0.61 on average) were 25% off, and 100% had the right sign. So rev-vdW-DF2 missed our pass mark (0.2 eV and 25%, with differences under 50% off and 85% right in sign). Trends between faces are barely tested. No measured case had a halogen, a precursor or a large ligand, or was on Mo or a compound.", "In all 26 whole reactions that were checked against tabulated enthalpies (of metal halides, carbonyls and RuO₄), all four methods put the way from the gaseous precursor to the film too far uphill, by a mean 1.6 to 1.9 eV a molecule (47% to 57% of the mean size). Their spread doesn't show this error, and how it's shared among the steps is unknown.", "That check is of clean faces. Among spectators only two values were checked, water's binding among O on Ru and CO's barrier to burning among O on Rh (with 0.44 of a layer, against the measured 0.5), and the mean absolute error was 0.18 eV (20% of the mean size) in rev-vdW-DF2, 0.33 (37%) in r²SCAN+rVV10, 0.18 (21%) in optB88-vdW and 0.27 (30%) in RPBE. These are too few for a pass.", "A lower arrangement may exist. A fragment that is no step's reactant has seldom had such a start.", "Of 161 random states and tops on covered faces, a search twice as long from another seed found one lower by over 0.1 eV for 29 (18%), by 1.12 eV at most, and only a higher one for 25. It found one for 1 of the 2 that had none.", "In 14 random cases with no spin in the narrower cells, VASP's r²SCAN+rVV10 gave the saddles' heights over their two ends within 0.008 eV of this program's on average (1.0% of their mean size), and 0.04 eV at worst."], "search": "The learned potential PET-MAD relaxed 56 starts, and then 48 changes to the lowest. The starts brought the free molecule down onto the layer or into a hole in it, or took its poses from the clean face, so a lower form may lie behind a barrier. Some were set aside, as it broke up (5 starts). Another learned potential relaxed the lowest again. DFT relaxed 4 of the proposed structures.", "reaction": "Mo((CH3)3CN)2(N(CH3)2)2(g) → Mo((CH3)3CN)2(N(CH3)2)2*", "its_energy_eV": {"covered": {"rev-vdW-DF2": -2.99, "r²SCAN+rVV10": -3.53, "optB88-vdW": -3.06, "RPBE": 1.87, "range": "5.40 eV, 189% of their mean size (0.54 eV without RPBE)", "signs": "differ, but only by RPBE's"}, "clean": {"rev-vdW-DF2": -4.68, "r²SCAN+rVV10": -5.28, "optB88-vdW": -4.69, "RPBE": -0.43}}, "rise_from_the_clean_face_eV": {"rev-vdW-DF2": 1.69, "r²SCAN+rVV10": 1.74, "optB88-vdW": 1.63, "RPBE": 2.31, "range": "0.68 eV, 37% of their mean size (0.11 eV without RPBE)", "signs": "agree"}, "entrance": "PET-MAD pressed the molecule through the layer onto the slab and lifted it off in several ways, and DFT relaxed only the highest point of the lowest one or two, with the height of its centre held and springs that keep its bonds from stretching far, which can raise it. A point whose layer then moved by over 0.8 Å is passed over, so the easiest way in may be lower. It lay 3.5 Å from the slab, and at -0.67 eV against the free molecule in rev-vdW-DF2. So no clear barrier over the gas was seen, but the potential may hide one further in. The layer moved by up to 0.5 Å in that relaxation, so a point further in may lie higher.", "in_rev-vdW-DF2": {"bonded": "Mo to 4 Mo; N to 1 Mo (×4); C to 1 Mo", "bonded_on_the_clean_face": "Mo to 4 Mo; N to 1 Mo (×4)", "bonds_to_the_slab_Å": {"Mo1–Mo(s)": [2.67, 2.69, 2.74, 2.79], "N15–Mo(s)": [1.98], "N29–Mo(s)": [1.98], "N34–Mo(s)": [2.24], "N43–Mo(s)": [2.26], "C44–Mo(s)": [2.62]}, "own_bonds_Å": {"C2–C6": 1.55, "C6–C7": 1.54, "C6–C11": 1.55, "Mo1–N15": 2.07, "C6–N15": 1.5, "C16–C20": 1.55, "C20–C21": 1.54, "C20–C25": 1.54, "Mo1–N29": 2.09, "C20–N29": 1.51, "Mo1–N34": 2.18, "C30–N34": 1.46, "N34–C35": 1.48, "Mo1–N43": 2.18, "C39–N43": 1.48, "N43–C44": 1.46}, "bader_charge_e": -0.97, "bader_charges_e": {"Mo1": 1.22, "C2": 0.02, "C6": 0.33, "C7": 0.01, "C11": 0.02, "N15": -1.09, "C16": 0.02, "C20": 0.31, "C21": 0.01, "C25": 0.01, "N29": -1.09, "C30": 0.29, "N34": -1.1, "C35": 0.28, "C39": 0.29, "N43": -1.1, "C44": 0.24}, "work_function_eV": {"the_layer_alone": 5.62, "with_it": 4.38}, "wavenumbers_cm-1": "70 77 87 102 111 128 132 142 149 161 171 183 191 199 204 211 212 222 230 237 245 251 257 266 270 281 289 301 310 313 318 346 362 373 389 403 406 418 427 436 477 497 500 506 522 529 531 544 547 760 768 856 887 889 891 893 895 921 925 930 936 995 995 1000 1002 1003 1009 1024 1063 1099 1104 1109 1119 1130 1136 1162 1165 1174 1180 1182 1185 1330 1331 1339 1339 1349 1361 1367 1376 1395 1402 1403 1414 1419 1421 1427 1427 1430 1432 1435 1438 1441 1444 1447 1453 1457 1458 1465 1469 1474 1483 2508 2844 2902 2903 2909 2911 2913 2953 2956 2960 2961 2970 2970 2982 2994 2996 3006 3010 3016 3033 3033 3041 3047 3049 3073 3073 3089 3098 3124 3128", "to_the_nearest_spectators_Å": ["H37–O(l) 2.11", "H24–O(l) 2.13", "H41–O(l) 2.14"], "structure_Å": "Mo1 0.00 0.00 1.99; C2 -2.24 3.30 3.60; H3 -2.52 3.54 4.64; H4 -3.01 3.72 2.95; H5 -1.30 3.82 3.39; C6 -2.17 1.76 3.47; C7 -1.28 1.17 4.58; H8 -1.25 0.07 4.50; H9 -1.69 1.41 5.57; H10 -0.25 1.57 4.54; C11 -3.62 1.28 3.72; H12 -3.66 0.22 4.02; H13 -4.26 1.44 2.85; H14 -4.03 1.86 4.55; N15 -1.60 1.30 2.16; C16 3.77 -1.38 3.59; H17 3.91 -0.34 3.92; H18 4.33 -1.52 2.66; H19 4.24 -2.03 4.34; C20 2.29 -1.79 3.44; C21 2.33 -3.34 3.49; H22 1.37 -3.83 3.32; H23 2.68 -3.62 4.49; H24 3.05 -3.74 2.77; C25 1.51 -1.28 4.66; H26 2.06 -1.54 5.58; H27 0.52 -1.74 4.73; H28 1.40 -0.19 4.65; N29 1.65 -1.27 2.17; C30 0.88 3.03 2.51; H31 0.71 3.08 3.61; H32 -0.09 3.27 2.05; H33 1.63 3.81 2.29; N34 1.35 1.71 2.10; C35 2.59 1.51 2.87; H36 2.34 1.34 3.94; H37 3.23 2.40 2.82; H38 3.15 0.66 2.49; C39 -1.06 -2.79 2.92; H40 -0.06 -3.14 2.68; H41 -1.76 -3.63 2.78; H42 -1.11 -2.50 3.98; N43 -1.43 -1.64 2.08; C44 -2.86 -1.45 2.28; H45 -3.17 -1.65 3.32; H46 -3.18 -0.44 2.03; H47 -3.46 -2.25 1.73; Mo(s) -1.00 -1.31 -0.11; Mo(s) -1.57 1.33 0.18; Mo(s) 1.74 -1.24 0.20; Mo(s) 1.03 1.37 -0.08; Mo(s) -3.77 -1.22 -0.17; O(l) 4.10 3.02 1.00; O(l) 3.88 -4.72 1.06; O(l) -1.56 -4.77 0.98"}, "run_times": ["a search for a fragment's layers with the learned potential PET-MAD (137 atoms): 3,365 s on 16 vCPUs (AMD EPYC).", "anneals by molecular dynamics, and relaxations with a learned potential, and not DFT (116 atoms): 121 s on one shared H100.", "relaxations with a learned potential, and not DFT, 2 runs (116 to 163 atoms): 2 s each on one shared H100.", "rev-vdW-DF2 relaxation of a slab in our DFT code, 9 runs (116 to 163 atoms): 97 to 2,756 s each on 16 vCPUs (AMD EPYC, Intel Xeon).", "rev-vdW-DF2 single point on a slab in our DFT code, with a search for lower electronic states, 2 runs (116 atoms): 86 to 389 s each on 16 vCPUs (AMD EPYC).", "a search for a fragment's poses with the learned potential PET-MAD (147 atoms): 1,526 s on 16 vCPUs (AMD EPYC).", "a search for a fragment's poses among spectators with the learned potential PET-MAD, 2 runs (163 atoms): 1,954 to 2,736 s each on 16 vCPUs (AMD EPYC).", "a run of our DFT code that needed more memory, 4 runs (116 to 163 atoms): 213 to 328 s each on 16 vCPUs (AMD EPYC).", "rev-vdW-DF2 single point on a slab in our DFT code, with a search for lower electronic states, 4 runs (116 to 163 atoms): 377 to 1,206 s each on 32 vCPUs (AMD EPYC, Intel Xeon).", "r²SCAN+rVV10 single point on a slab in our DFT code, with a search for lower electronic states, 3 runs (116 to 163 atoms): 459 to 784 s each on 16 vCPUs (AMD EPYC).", "optB88-vdW single point on a slab in our DFT code, with a search for lower electronic states, 3 runs (116 to 163 atoms): 151 to 311 s each on 16 vCPUs (AMD EPYC, Intel Xeon).", "RPBE single point on a slab in our DFT code, with a search for lower electronic states, 3 runs (116 to 163 atoms): 126 to 207 s each on 16 vCPUs (AMD EPYC).", "rev-vdW-DF2 force constants of an adsorbate by finite differences in our DFT code, 8 runs (163 atoms): 1,483 to 7,436 s each on 16 vCPUs (AMD EPYC, Intel Xeon).", "rev-vdW-DF2 relaxation with a molecule's height held in our DFT code, with the learned potential PET-MAD choosing the steps, 2 runs (163 atoms): 1,499 to 1,613 s each on 16 vCPUs (AMD EPYC)."]}